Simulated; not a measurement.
{"formula": "KNbH2Cl8", "space_group": "P-1", "property": "lattice thermal conductivity", "of": {"temperature_K": 600}, "method": {"name": "the phonons' Boltzmann equation with three-phonon, four-phonon and isotope scattering, and wave-like tunnelling between branches, on forces from r²SCAN+rVV10", "program": "The DFT code, phono3py 4.13 and FourPhonon 1.3, with our own scripts for the force constants", "known_error": "In our tests near 300 K, some in PBEsol, crystals that were too anharmonic for this method or had imaginary modes came out at 0.3 to 4 times the measured value."}, "notes": ["The crystal is taken as perfectly ordered, and any mixing of its elements on one kind of site, as in a solid solution, would usually lower the conductivity, and greatly if their masses differ widely.", "An element's sites are numbered in the order in which the structure lists them.", "Wavevectors q are in the reciprocal axes of the conventional cell.", "The remaining notes are on the crystal's structure and ground state.", "The gap of a halide in r²SCAN+rVV10 is typically 25 to 35% too narrow, by our tests."], "caution": "Some of these results are doubtful; see the notes after them.", "structure": {"cell": {"a": 6.384, "b": 6.96, "c": 6.593, "alpha": 91.58, "beta": 94.8, "gamma": 99.74}, "sites": [["K", "1a", 0, 0, 0], ["Nb", "1e", 0.5, 0.5, 0], ["H", "2i", 0.3633, 0.8156, 0.6257], ["Cl", "2i", 0.1912, 0.8892, 0.5829], ["Cl", "2i", 0.1689, 0.4145, 0.8066], ["Cl", "2i", 0.3958, 0.7866, 0.1242], ["Cl", "2i", 0.3566, 0.3266, 0.2798]], "relaxed_in": "r²SCAN+rVV10", "starting_structure": "a calculated one from the Alexandria database"}, "values": {"conductivity_W_per_m_K": null}, "ground_state": {"method": "r²SCAN+rVV10", "program": "dft", "energy_above_hull_meV_per_atom": 8, "magnetic_order": "none"}, "notes_on_the_results": {"notes": ["The conductivity isn't settled, since in displacements as large as thermal motion's at 600 K the cubic forces are 34.7% of the harmonic ones, and we trust force constants of the lattice at rest only up to 30%. The fitted force constants give no imaginary phonon.", "Its phonons' widths are on average 81.3% of their frequencies, counting none as over 100%, where we trust this perturbation theory only up to 8%. Without four-phonon scattering, whose calculated rates are unsure once they are so high, the mean width would be 21.9%. Much of the heat would pass by tunnelling between modes, which this method overestimates in a crystal of weakly bound layers, chains or molecules. The solution itself came to 0.63 W/(m K), as a mean over directions. That and the figures below may be far off, and count as no values. In our tests, crystals that were too anharmonic mostly came out at 0.4 to 0.9 times their measured conductivities, but CuI at 4 times. The force constants were fitted to the forces in 142 randomly displaced supercells, with Born charges found by perturbation theory with r²SCAN.", "By direction, the solution came to 1.08 W/(m K) along a, 0.58 along b and 0.34 along c, and its principal values are 0.27, 0.32 and 1.29. The lowest lies 26° from the normal to a and c. The lowest isn't settled, since much of it is tunnelling between modes, which this method overestimates across weakly bound layers or chains.", "The heat capacity is 1.61 MJ/(m³ K). In displacements as large as classical thermal motion's, the cubic forces are 35% of the harmonic ones. The strongest bonds set that figure, which says little of a loosely held atom. Over all the modes, most of which carry little heat, the phonons' widths are on average 81.3% of their frequencies, and would be 21.9% without four-phonon scattering. Four-phonon collisions make 65% of the scattering of those that carry the heat.", "Half of the heat is carried by phonons below 20 cm⁻¹, and nine tenths below 99, in a spectrum that reaches 2659 and whose widest gap runs from 449 to 2629. Half is carried by free paths of over 0.79 nm, in modes that hold 0.45% of the heat capacity. Half is carried by phonons that are faster than 1.8 km/s, and half by those that live longer than 0.44 ps. These medians follow whichever modes still carry the heat, so more scattering can raise them.", "By frequency, in steps of 20 cm⁻¹ from zero, the shares of the heat are 49, 28, 5, 2, 6 and 5%, with 4% above 120. By branch, counted from the lowest at each wavevector, the first 6 carry 42, 19, 18, 2, 2 and 1%, and the other 30 together 17%.", "These are the 8 modes with the largest shares of the heat on this mesh of 729 wavevectors, each with its number of equivalent wavevectors, its frequency, speed and lifetime, and their joint share: branch 1 at q = (0, 0, 1/9), ×2, 8 cm⁻¹, 2.9 km/s, 2.2 ps, 5.5%; branch 3 at q = (0, 0, 1/9), ×2, 15 cm⁻¹, 2.9 km/s, 1.7 ps, 4.5%; branch 1 at q = (1/9, 0, 0), ×2, 9 cm⁻¹, 2.1 km/s, 2.6 ps, 3.7%; branch 2 at q = (0, 0, 1/9), ×2, 10 cm⁻¹, 1.9 km/s, 2.4 ps, 2.6%; branch 1 at q = (0, 1/9, 0), ×2, 8 cm⁻¹, 1.9 km/s, 2.1 ps, 2.2%; branch 1 at q = (0, 1/9, 1/9), ×2, 10 cm⁻¹, 2.4 km/s, 1.1 ps, 1.7%; branch 3 at q = (1/9, 0, −1/9), ×2, 23 cm⁻¹, 2.7 km/s, 0.75 ps, 1.6%; branch 1 at q = (1/9, −1/9, 1/9), ×2, 9 cm⁻¹, 2.2 km/s, 1.1 ps, 1.4%. The modes nearest Γ also stand for the longer waves that the mesh misses, so their shares, and those of the lowest frequencies, depend on the mesh. The four-phonon rates are sampled at random, so the lifetime and share of a mode that is scattered mostly that way can be far off.", "It would be 15% higher without four-phonon scattering, the same with one isotope of each element, and the same by relaxation times. Tunnelling between modes gives 96% of it, or 0.60 W/(m K), which is left out of the shares of the heat above. In grains of 100 nm, whose walls scatter every phonon, it is 0.62 W/(m K), or 98% as much. That includes 0.60 W/(m K) of tunnelling, which was calculated again with the walls' scattering added to the modes' widths. Of the heat in those grains, tunnelling aside, half is carried below 21 cm⁻¹ and nine tenths below 100, and the lowest three branches carry 78%. Tunnelling isn't calculated again for the mean values without four-phonon scattering and with one isotope of each element, but is held at 0.60 W/(m K).", "By the fitted force constants, the lowest optical mode at Γ is 45 cm⁻¹, with 100% of its kinetic energy on Cl (53% on Cl1 and 22% on Cl2); and the lowest mode of the waves that double the cell, at q = (0, 1/2, 1/2), is 18 cm⁻¹, with 88% of its kinetic energy on Cl (37% on Cl1 and 25% on Cl3) and 12% on K. Under 40 cm⁻¹ the fit can be off by tens of cm⁻¹, and can hide a weak instability. A mode can be low because its atoms are heavy, so these shares needn't show which atom is held most loosely.", "At 600 K its phonons are strongly damped. Heat then also shifts their frequencies, which is left out, and can change the value by a third or more. The widths and the four-phonon share may be too high, and the conductivity too low, since the crystal has stiff bonds, with phonons up to 2659 cm⁻¹, and where such bonds swing, as in a molecular ion, this method can overstate four-phonon scattering. Hydrogen's zero-point motion is large, and its effect on the force constants is left out. In our test, r²SCAN gave LiH 1.5 times its measured conductivity, and NaH 3 times a pressed pellet's.", "Its harmonic spectrum, by frozen waves, leaves it unsettled whether any mode is imaginary. The lowest came out at 6i cm⁻¹ at q = (1/6, −1/3, 1/6).", "The remaining notes are on the crystal's structure and ground state.", "The crystal's relaxation moved far from the starting structure."]}, "run_times": {"this_property": ["Drawing of randomly displaced supercells: 1 s on 4 vCPUs (Intel Xeon).", "r²SCAN+rVV10 single point, 114 runs: from 3 s (48 atoms, 4 k-points) to 28 s (60 atoms, 2×2×2 k-mesh) on 16 vCPUs, summing to 17 min.", "r²SCAN+rVV10 single point, 32 runs (36 atoms, 4 k-points): 14 to 21 s each on 4 vCPUs (Intel Xeon), summing to 9.3 min.", "r²SCAN DFPT permittivity and Born charges with their ground state (12 atoms, 60 k-points, further k-points of its own for the field's response): 19 s on 16 vCPUs (Intel Xeon).", "phono3py and FourPhonon, phonon Boltzmann transport with three-phonon scattering and randomly sampled four-phonon processes, after a fit of force constants to given forces (12 atoms, 729 three-phonon q-points): 8.3 min on 16 vCPUs (AMD EPYC).", "Together these used 7.3 vCPU-hours."]}}